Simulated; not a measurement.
{"material": "amorphous SiO₂/largely crystalline HfO₂ with an oxide layer of 75% B and 25% Ag", "family": "dipole layers between amorphous silica and largely crystalline hafnia", "design": {"dopant": "Ag", "codopant": "B", "share": 75}, "added_cations_1e14_per_cm2": {"Ag": 1.81, "B": 5.44}, "method": "Learned potentials made this structure. NEP89 quenched the two films, and PET-MAD relaxed them, and then, with every mass set to 25 u, melted the middle of the stack at 5000 K, held it at 3200 K for 4.5 ps, cooled it to 1400 K in 9 ps and then to 100 K, and relaxed it. r²SCAN at 500 eV (PAW, Γ point, dipole correction) then relaxed it for up to 12 steps, towards 0.12 eV/Å. Atoms tagged 0 stayed where the potentials put them, and those tagged 2 moved as one body. The undoped stacks' and crystalline oxides' values were calculated beforehand in the DFT code, with the same PAW files. A threshold shift is the vacuum step of a blank, which is the same stack with a layer of HfO₂, less this stack's.", "check_against_measurements": "This method missed its check: for six elements, differences between mean shifts were 0.32 V off, where 0.25 was allowed and predicting no change gives 0.44. That supports a large change's direction, and not its size. The other quantities are unchecked. No measured shift was compared for Ag. No measured shift was compared for B.", "limits": "There is no silicon channel, gate metal or fixed charge, and the layer was put at the interface by hand. The potentials have no explicit long-range electrostatics. PET-MAD's energies favour large dipoles more than r²SCAN's do, so it probably exaggerates differences between layers. The slab's free faces can set its gap. The melt's height is fixed by an assumed volume for each oxide, which the added thickness mostly repeats.", "note": "This is one small glass. Its step scatters from glass to glass by 0.6 to 1.2 V, depending on the layer, so only the mean of many is a prediction. A state's shares are as the DFT code divides it among the atoms, and another division would give other shares.", "zero_of_the_shifts": "The blank only adds HfO₂ to HfO₂, which should shift nothing, yet its vacuum step lies 0.26 ± 0.05 V from that of the stack with no layer, for an unknown cause. So the zero of these shifts is unsure by about that much, and those from the blank were mostly more negative than the measured ones.", "threshold_shift_of_all_cells_V": {"mean": -0.613, "standard_error": 0.095, "cells": 127, "mean_from_the_stack_with_no_layer": -0.352}, "r2SCAN": {"vacuum_step_hafnia_less_silica_eV": -1.123, "slab_gap_eV": 3.331, "highest_filled_state_shares": {"Si": 0.0, "O": 0.43, "Hf": 0.04, "B": 0.0, "Ag": 0.53}, "lowest_empty_state_shares": {"Si": 0.01, "O": 0.46, "Hf": 0.19, "B": 0.03, "Ag": 0.31}, "threshold_shift_V": 0.161, "largest_force_left_eV_per_angstrom": 1.126, "dopants": {"Ag": {"effective_coordination_number": 3.28, "oxygen_bond_angstrom": 2.303, "share_of_its_oxygens_on_Si": 0.29, "share_of_its_oxygens_on_Hf": 0.86}, "B": {"effective_coordination_number": 2.97, "oxygen_bond_angstrom": 1.372, "share_of_its_oxygens_on_Si": 0.25, "share_of_its_oxygens_on_Hf": 0.62}}, "Si_O_Si_bridges": 44, "oxygens_on_one_Si": 8, "O_O_bonds": 0}, "structure_from_the_learned_potentials": {"cell_angstrom": [10.5, 10.5, 29.0], "elements": "Si O Si O O Si Si O Si O O O O Si O Si O O O O Si O Si O O Si Si Si O O O O Si O O Si O O O Si O O O Si O Si O O O O O O O Si Si O O O O O O O Si Si Si O Si O O Si O O Hf Hf Hf Hf Hf O O O Hf Hf O Hf Hf O O O O O O Hf O O O O O O Hf Hf O Hf O O O O O O Hf O O O Hf O Hf O Hf Hf O O O O O Hf O Hf O O O O O Hf Hf O Hf Hf O O O O O O O O O B O O B Ag B O B O B B O O O Ag O O", "tags": "111100101001000000000101111000010101001010100010101100110001111111110011222122222111221121121212111112121112121222121121221212121221122121112122111111111111111111", "positions_angstrom": [[7.295, 4.79, 9.312], [5.159, 2.262, 12.004], [1.082, 1.888, 11.437], [2.576, 1.745, 12.042], [0.617, 8.298, 5.952], [5.634, 7.336, 8.633], [5.622, 3.851, 11.857], [6.863, 6.361, 9.082], [8.225, 0.429, 12.174], [8.092, 10.269, 8.028], [0.619, 5.64, 6.088], [4.925, 8.08, 9.9], [3.835, 1.949, 5.462], [0.667, 4.243, 6.918], [4.625, 6.351, 7.807], [8.202, 0.136, 6.434], [4.425, 3.103, 7.703], [7.179, 9.641, 5.622], [0.771, 4.534, 8.516], [8.822, 2.155, 8.662], [4.677, 1.736, 8.542], [6.372, 3.999, 10.4], [8.435, 2.931, 7.296], [2.395, 9.048, 9.998], [9.497, 0.82, 19.157], [3.167, 5.902, 11.774], [3.992, 1.304, 11.402], [1.352, 7.004, 6.548], [7.817, 1.752, 6.311], [5.42, 7.312, 5.46], [9.778, 3.491, 6.596], [10.269, 8.791, 10.292], [3.579, 0.453, 6.105], [7.329, 4.053, 15.981], [2.006, 3.444, 6.485], [3.751, 8.716, 10.838], [9.753, 10.49, 5.954], [1.272, 7.04, 8.181], [3.442, 7.531, 11.943], [5.799, 8.831, 6.027], [4.232, 10.17, 11.483], [2.869, 7.014, 5.999], [0.605, 3.273, 10.725], [7.788, 0.97, 9.077], [6.238, 1.427, 8.866], [0.658, 9.84, 6.45], [8.768, 4.605, 9.91], [2.009, 0.063, 5.895], [0.221, 5.916, 10.626], [0.725, 9.852, 8.059], [8.187, 1.831, 12.941], [7.095, 9.914, 12.769], [3.978, 0.544, 7.683], [3.627, 3.347, 6.308], [10.004, 4.483, 10.92], [0.857, 0.696, 10.358], [5.976, 8.555, 7.62], [4.214, 4.76, 5.709], [7.401, 4.099, 7.819], [2.319, 5.368, 13.094], [7.945, 0.603, 10.606], [3.818, 1.782, 9.876], [8.435, 2.835, 15.955], [1.256, 5.873, 9.357], [9.471, 2.814, 13.236], [4.49, 4.998, 11.732], [0.961, 9.732, 9.658], [6.421, 4.186, 13.23], [4.566, 9.791, 5.544], [4.319, 6.324, 6.204], [0.216, 1.89, 12.809], [2.633, 5.775, 10.213], [6.843, 4.41, 22.008], [9.43, 2.657, 23.106], [4.18, 9.659, 23.099], [5.589, 4.637, 14.989], [9.432, 9.657, 23.104], [8.283, 0.91, 23.532], [5.434, 6.158, 21.523], [2.712, 6.159, 21.719], [1.596, 4.41, 22.01], [5.239, 6.107, 19.443], [4.168, 0.819, 19.247], [0.062, 2.782, 19.396], [9.429, 6.156, 23.106], [5.474, 4.413, 23.483], [1.95, 4.556, 15.412], [1.206, 4.379, 19.918], [0.223, 7.912, 23.472], [4.868, 9.048, 17.565], [6.532, 2.761, 18.065], [1.596, 7.91, 22.003], [3.65, 7.223, 18.746], [8.282, 4.41, 23.534], [8.27, 8.214, 11.507], [0.223, 4.405, 23.48], [6.463, 7.668, 12.933], [7.223, 9.821, 17.976], [4.342, 7.609, 16.398], [2.582, 1.154, 18.009], [1.424, 0.971, 19.834], [6.845, 7.905, 22.004], [4.162, 5.509, 16.526], [2.709, 2.662, 21.722], [6.652, 0.953, 19.881], [3.821, 2.699, 17.514], [6.377, 6.073, 17.827], [0.185, 2.652, 21.524], [5.044, 2.755, 19.345], [7.964, 6.156, 21.712], [6.512, 4.466, 19.901], [5.43, 2.668, 21.523], [6.846, 0.91, 22.004], [2.709, 9.661, 21.711], [0.144, 9.628, 19.418], [5.472, 0.911, 23.471], [7.803, 1.154, 18.152], [5.623, 9.692, 19.275], [8.283, 7.903, 23.532], [9.188, 4.311, 19.653], [7.959, 2.662, 21.718], [3.033, 7.914, 23.53], [6.287, 7.894, 19.926], [4.18, 2.661, 23.109], [1.583, 7.83, 19.825], [1.594, 0.91, 22.005], [5.645, 6.598, 14.835], [3.033, 0.908, 23.53], [9.167, 5.949, 17.749], [0.182, 9.661, 21.519], [5.474, 7.91, 23.475], [2.66, 4.401, 17.313], [7.734, 4.589, 18.166], [3.032, 4.413, 23.54], [4.181, 6.16, 23.108], [10.354, 6.063, 19.365], [5.432, 9.656, 21.516], [3.9, 3.982, 14.258], [9.509, 3.099, 14.811], [3.974, 4.497, 19.227], [0.189, 6.155, 21.526], [2.801, 0.148, 16.289], [0.223, 0.905, 23.478], [7.956, 9.657, 21.722], [9.577, 8.005, 19.434], [2.677, 4.627, 14.258], [9.423, 4.207, 12.418], [1.303, 2.753, 17.8], [2.185, 9.497, 16.652], [6.259, 0.041, 15.215], [9.417, 8.978, 11.326], [9.069, 2.927, 17.488], [5.745, 7.756, 14.088], [5.108, 8.764, 14.727], [2.318, 7.1, 18.895], [7.273, 8.597, 12.381], [1.61, 6.17, 18.149], [9.594, 10.035, 12.211], [7.793, 1.35, 16.028], [8.032, 7.869, 17.572], [1.299, 9.717, 17.746], [2.495, 8.256, 16.199]]}, "structure_after_r2SCAN": {"cell_angstrom": [10.5, 10.5, 29.0], "elements": "Si O Si O O Si Si O Si O O O O Si O Si O O O O Si O Si O O Si Si Si O O O O Si O O Si O O O Si O O O Si O Si O O O O O O O Si Si O O O O O O O Si Si Si O Si O O Si O O Hf Hf Hf Hf Hf O O O Hf Hf O Hf Hf O O O O O O Hf O O O O O O Hf Hf O Hf O O O O O O Hf O O O Hf O Hf O Hf Hf O O O O O Hf O Hf O O O O O Hf Hf O Hf Hf O O O O O O O O O B O O B Ag B O B O B B O O O Ag O O", "tags": "111100101001000000000101111000010101001010100010101100110001111111110011222122222111221121121212111112121112121222121121221212121221122121112122111111111111111111", "positions_angstrom": [[7.295, 4.791, 9.316], [5.183, 2.282, 12.017], [1.123, 1.917, 11.406], [2.604, 1.761, 12.03], [0.617, 8.298, 5.952], [5.634, 7.336, 8.633], [5.587, 3.897, 11.855], [6.863, 6.361, 9.082], [8.285, 0.419, 12.138], [8.092, 10.269, 8.028], [0.619, 5.64, 6.088], [4.941, 8.1, 9.887], [3.835, 1.949, 5.462], [0.667, 4.243, 6.918], [4.625, 6.351, 7.807], [8.202, 0.136, 6.434], [4.425, 3.103, 7.703], [7.179, 9.641, 5.622], [0.771, 4.534, 8.516], [8.822, 2.155, 8.662], [4.677, 1.736, 8.542], [6.382, 4.016, 10.418], [8.435, 2.931, 7.296], [2.431, 9.101, 9.973], [8.819, 0.772, 18.736], [3.153, 5.945, 11.709], [4.022, 1.332, 11.4], [1.352, 7.004, 6.548], [7.817, 1.752, 6.311], [5.42, 7.312, 5.46], [9.778, 3.491, 6.596], [10.336, 8.79, 10.32], [3.579, 0.453, 6.105], [7.149, 4.033, 15.584], [2.006, 3.444, 6.485], [3.776, 8.76, 10.81], [9.753, 10.49, 5.954], [1.272, 7.04, 8.181], [3.46, 7.572, 11.911], [5.799, 8.831, 6.027], [4.276, 10.199, 11.462], [2.869, 7.014, 5.999], [0.639, 3.31, 10.712], [7.788, 0.97, 9.077], [6.238, 1.427, 8.866], [0.658, 9.84, 6.45], [8.776, 4.598, 9.895], [2.009, 0.063, 5.895], [0.209, 5.949, 10.598], [0.725, 9.852, 8.059], [8.221, 1.89, 12.765], [7.186, 9.9, 12.777], [3.978, 0.544, 7.683], [3.627, 3.347, 6.308], [10.021, 4.51, 10.893], [0.88, 0.735, 10.32], [5.976, 8.555, 7.62], [4.214, 4.76, 5.709], [7.401, 4.099, 7.819], [2.273, 5.463, 13.006], [7.964, 0.505, 10.571], [3.829, 1.808, 9.877], [8.152, 2.776, 15.602], [1.241, 5.886, 9.337], [9.513, 2.832, 13.148], [4.404, 4.963, 11.625], [0.983, 9.758, 9.653], [6.289, 4.325, 13.23], [4.566, 9.791, 5.544], [4.319, 6.324, 6.204], [0.266, 1.91, 12.778], [2.623, 5.848, 10.161], [6.233, 4.431, 21.431], [8.82, 2.678, 22.53], [3.57, 9.68, 22.523], [5.358, 4.875, 14.958], [8.822, 9.677, 22.527], [7.673, 0.931, 22.955], [4.824, 6.178, 20.947], [2.102, 6.18, 21.142], [0.986, 4.431, 21.434], [4.705, 6.129, 18.699], [3.546, 0.776, 18.663], [-0.495, 2.759, 18.856], [8.819, 6.176, 22.529], [4.864, 4.433, 22.906], [1.613, 4.622, 15.187], [0.738, 4.388, 19.206], [-0.386, 7.932, 22.896], [3.986, 8.91, 17.058], [5.987, 2.735, 17.492], [0.986, 7.931, 21.426], [3.123, 7.412, 18.844], [7.672, 4.431, 22.958], [8.398, 8.153, 11.623], [-0.387, 4.426, 22.904], [6.382, 7.692, 12.823], [6.402, 9.812, 17.325], [3.476, 7.782, 15.614], [1.98, 1.184, 17.426], [0.817, 1.0, 19.243], [6.235, 7.925, 21.428], [3.538, 5.936, 16.473], [2.099, 2.682, 21.146], [5.962, 0.928, 19.312], [3.246, 2.755, 17.116], [5.915, 5.799, 17.017], [-0.425, 2.673, 20.948], [4.51, 2.683, 18.802], [7.354, 6.176, 21.136], [5.988, 4.522, 19.32], [4.821, 2.688, 20.947], [6.237, 0.93, 21.428], [2.099, 9.681, 21.135], [-0.465, 9.631, 18.85], [4.862, 0.932, 22.895], [7.178, 1.058, 17.657], [4.891, 9.606, 18.706], [7.673, 7.923, 22.955], [8.724, 4.389, 19.224], [7.349, 2.682, 21.141], [2.423, 7.934, 22.953], [5.786, 7.854, 19.274], [3.57, 2.682, 22.532], [0.913, 8.04, 19.327], [0.984, 0.93, 21.428], [4.872, 6.668, 14.269], [2.423, 0.929, 22.954], [8.687, 5.934, 17.217], [-0.428, 9.682, 20.942], [4.864, 7.931, 22.899], [2.076, 4.484, 17.178], [7.328, 4.517, 17.726], [2.422, 4.434, 22.963], [3.572, 6.181, 22.532], [9.822, 6.161, 18.809], [4.822, 9.676, 20.94], [3.72, 4.035, 14.32], [9.456, 3.028, 14.73], [3.469, 4.507, 18.816], [-0.421, 6.176, 20.949], [2.103, 0.253, 15.656], [-0.387, 0.925, 22.902], [7.346, 9.678, 21.146], [8.921, 8.046, 18.848], [2.509, 4.687, 14.178], [9.474, 4.258, 12.401], [0.731, 2.77, 17.239], [1.408, 9.623, 15.97], [5.742, 0.29, 14.684], [9.505, 8.961, 11.378], [8.577, 2.829, 17.2], [5.38, 7.84, 13.713], [4.748, 8.906, 14.248], [1.833, 7.287, 18.608], [7.336, 8.575, 12.401], [1.19, 6.39, 17.78], [9.665, 10.059, 12.213], [7.492, 1.311, 15.56], [7.415, 7.862, 16.94], [0.586, 9.81, 17.111], [1.629, 8.409, 15.4]]}, "run_times": ["melt and quench of 2 cells with the learned potential PET-MAD, 64 runs (162 atoms): 2,825 to 5,617 s each on 4 vCPUs (AMD EPYC, Intel Xeon).", "r²SCAN relaxation, 127 runs (162 atoms): 125 to 1,172 s each on 16 vCPUs (AMD EPYC, Intel Xeon).", "HSE06 single point, 4 runs (162 atoms): 470 to 717 s each on 16 vCPUs (AMD EPYC, Intel Xeon)."]}